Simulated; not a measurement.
{"material": "amorphous Nb₀.₈Al₀.₂O₂.₃ on GaN", "family": "amorphous insulators on GaN and silicon carbide", "design": {"channel": "GaN", "host": "Nb", "guest": "Al", "share": 0.2, "nitrogen": 0}, "what": "one periodic stack of amorphous Nb₀.₈Al₀.₂O₂.₃ and GaN(0001), with two interfaces", "formula": "Al6Ga120Nb24H18N120O78", "method": "Quenched from the melt with the learned potential PET-MAD, and partly relaxed in r²SCAN with the channel's inner planes held. The barriers use this stack's line-up, HSE06 edges for the channel, and dielectric-dependent PBE0 edges for the vibrating glass. The channel is two mirrored halves, whose backs are capped with hydrogen and face each other across a gap.", "check_against_measurements": {"summary": "Barriers for holes were compared with 18 photoemission values from three groups, mostly of simple oxides on GaN. A change of insulator within one group's values was 0.63 eV off, against 1.03 eV for predicting no change, but among the metal oxides alone it was hardly better than predicting no change. Barriers for electrons failed the same check (1.6 eV off, no better than no change), and oxynitrides, the interface's own dipole and the other properties are unchecked.", "properties": {"barrier for holes": {"bar": "missed, with an error in a change of 0.63 eV, where 0.5 was allowed and predicting no change gives 1.03", "least_change_taken_as_resolved": "0.65 eV"}}, "failed": {"barrier for electrons": "an error in a change of 1.63 eV, against a bar of 0.50 and 1.60 for predicting no change"}}, "known_limit": "Against 12 measured cases on GaN and SiC, ten of this method's conduction edges were within about 0.8 eV, as often high as low. MgO's was about 3 eV too low, and that of an oxide of Al and Ti 1.5 eV too high. So a change in the barrier for electrons between insulators was no better than predicting none.", "caveats": ["By our own rule, a cell is partly crystallised if its cations' strongest Bragg peak is over half a perfect crystal's. Glassy ones have 0.15 to 0.4 of it, and some lie between.", "The hybrid's gaps of these glasses can miss those of real films by about 2 eV either way. Silica's is 9.9 eV against a measured 8.9 (Afanas'ev and Stesmans, 2000), and MgO's barriers on GaN are 2.3 eV for holes and 0.1 for electrons, against a measured 1.2 and 2.8 (Supardan and colleagues, 2019)."], "quench_ps": 13.8, "partly_crystallised": false, "strongest_bragg_peak_of_the_cations": 0.368, "barriers_ev": {"electrons": 0.833, "holes": 1.504}, "r2scan_gap_at_one_k_point_ev": 2.288, "largest_force_left_ev_angstrom": 0.111, "structure_from_learned_potential": {"lattice_angstrom": [[9.567, 5.524, 0.0], [-9.567, 5.524, 0.0], [0.0, 0.0, 49.311]], "sites_fractional": [["Ga", 0.0028, 0.5032, 0.5687], ["Ga", 0.1705, 0.8349, 0.5689], ["Ga", 0.0001, 0.9977, 0.5674], ["Ga", 0.1643, 0.3313, 0.5708], ["Ga", 0.332, 0.6661, 0.5684], ["Ga", 0.3383, 0.1702, 0.5677], ["Ga", 0.5033, 0.4977, 0.5705], ["Ga", 0.6692, 0.8282, 0.5681], ["Ga", 0.5026, 0.0015, 0.5691], ["Ga", 0.6703, 0.3344, 0.5664], ["Ga", 0.8337, 0.6626, 0.5697], ["Ga", 0.8284, 0.1637, 0.5677], ["N", 0.1674, 0.6684, 0.5549], ["N", 0.3353, 0.0012, 0.5555], ["N", 0.1681, 0.1675, 0.5564], ["N", 0.3332, 0.4965, 0.5578], ["N", 0.5023, 0.8326, 0.5568], ["N", 0.5024, 0.3346, 0.5548], ["N", 0.6672, 0.6615, 0.5553], ["N", 0.833, 0.999, 0.5554], ["N", 0.6671, 0.1655, 0.5547], ["N", 0.8373, 0.5011, 0.5549], ["N", 0.0008, 0.8313, 0.5567], ["N", 0.999, 0.3324, 0.5567], ["Ga", 0.1665, 0.667, 0.516], ["Ga", 0.3337, 0.0001, 0.5163], ["Ga", 0.1672, 0.1674, 0.5165], ["Ga", 0.3337, 0.4991, 0.5172], ["Ga", 0.5004, 0.8334, 0.5167], ["Ga", 0.5003, 0.3341, 0.5159], ["Ga", 0.6666, 0.6652, 0.5163], ["Ga", 0.8329, 0.9997, 0.516], ["Ga", 0.6665, 0.1663, 0.5157], ["Ga", 0.8343, 0.5008, 0.516], ["Ga", 0.9999, 0.8323, 0.5166], ["Ga", 0.0001, 0.3336, 0.5167], ["N", 0.0, 0.5, 0.5033], ["N", 0.1667, 0.8333, 0.5033], ["N", 0.0, 0.0, 0.5033], ["N", 0.1667, 0.3333, 0.5033], ["N", 0.3333, 0.6667, 0.5033], ["N", 0.3333, 0.1667, 0.5033], ["N", 0.5, 0.5, 0.5033], ["N", 0.6667, 0.8333, 0.5033], ["N", 0.5, 0.0, 0.5033], ["N", 0.6667, 0.3333, 0.5033], ["N", 0.8333, 0.6667, 0.5033], ["N", 0.8333, 0.1667, 0.5033], ["Ga", 0.0, 0.5, 0.4637], ["Ga", 0.1667, 0.8333, 0.4637], ["Ga", 0.0, 0.0, 0.4637], ["Ga", 0.1667, 0.3333, 0.4637], ["Ga", 0.3333, 0.6667, 0.4637], ["Ga", 0.3333, 0.1667, 0.4637], ["Ga", 0.5, 0.5, 0.4637], ["Ga", 0.6667, 0.8333, 0.4637], ["Ga", 0.5, 0.0, 0.4637], ["Ga", 0.6667, 0.3333, 0.4637], ["Ga", 0.8333, 0.6667, 0.4637], ["Ga", 0.8333, 0.1667, 0.4637], ["N", 0.1667, 0.6667, 0.4507], ["N", 0.3333, 1.0, 0.4507], ["N", 0.1667, 0.1667, 0.4507], ["N", 0.3333, 0.5, 0.4507], ["N", 0.5, 0.8333, 0.4507], ["N", 0.5, 0.3333, 0.4507], ["N", 0.6667, 0.6667, 0.4507], ["N", 0.8333, 1.0, 0.4507], ["N", 0.6667, 0.1667, 0.4507], ["N", 0.8333, 0.5, 0.4507], ["N", 0.0, 0.8333, 0.4507], ["N", 1.0, 0.3333, 0.4507], ["Ga", 0.1667, 0.6667, 0.411], ["Ga", 0.3333, 1.0, 0.411], ["Ga", 0.1667, 0.1667, 0.411], ["Ga", 0.3333, 0.5, 0.411], ["Ga", 0.5, 0.8333, 0.411], ["Ga", 0.5, 0.3333, 0.411], ["Ga", 0.6667, 0.6667, 0.411], ["Ga", 0.8333, 1.0, 0.411], ["Ga", 0.6667, 0.1667, 0.411], ["Ga", 0.8333, 0.5, 0.411], ["Ga", 0.0, 0.8333, 0.411], ["Ga", 1.0, 0.3333, 0.411], ["N", 0.0, 0.5, 0.398], ["N", 0.1667, 0.8333, 0.398], ["N", 0.0, 0.0, 0.398], ["N", 0.1667, 0.3333, 0.398], ["N", 0.3333, 0.6667, 0.398], ["N", 0.3333, 0.1667, 0.398], ["N", 0.5, 0.5, 0.398], ["N", 0.6667, 0.8333, 0.398], ["N", 0.5, 0.0, 0.398], ["N", 0.6667, 0.3333, 0.398], ["N", 0.8333, 0.6667, 0.398], ["N", 0.8333, 0.1667, 0.398], ["Ga", 0.0, 0.5, 0.3583], ["Ga", 0.1667, 0.8333, 0.3583], ["Ga", 0.0, 0.0, 0.3583], ["Ga", 0.1667, 0.3333, 0.3583], ["Ga", 0.3333, 0.6667, 0.3583], ["Ga", 0.3333, 0.1667, 0.3583], ["Ga", 0.5, 0.5, 0.3583], ["Ga", 0.6667, 0.8333, 0.3583], ["Ga", 0.5, 0.0, 0.3583], ["Ga", 0.6667, 0.3333, 0.3583], ["Ga", 0.8333, 0.6667, 0.3583], ["Ga", 0.8333, 0.1667, 0.3583], ["N", 0.1667, 0.6667, 0.3453], ["N", 0.3333, 1.0, 0.3453], ["N", 0.1667, 0.1667, 0.3453], ["N", 0.3333, 0.5, 0.3453], ["N", 0.5, 0.8333, 0.3453], ["N", 0.5, 0.3333, 0.3453], ["N", 0.6667, 0.6667, 0.3453], ["N", 0.8333, 1.0, 0.3453], ["N", 0.6667, 0.1667, 0.3453], ["N", 0.8333, 0.5, 0.3453], ["N", 0.0, 0.8333, 0.3453], ["N", 1.0, 0.3333, 0.3453], ["H", 0.3333, 1.0, 0.3246], ["H", 0.1667, 0.1667, 0.3246], ["H", 0.3333, 0.5, 0.3246], ["H", 0.5, 0.8333, 0.3246], ["H", 0.6667, 0.6667, 0.3246], ["H", 0.6667, 0.1667, 0.3246], ["H", 0.8333, 0.5, 0.3246], ["H", 0.0, 0.8333, 0.3246], ["H", 1.0, 0.3333, 0.3246], ["Ga", 0.0052, 0.5065, 0.001], ["Ga", 0.1687, 0.8395, 0.9986], ["Ga", 0.0029, 0.0024, 0.0051], ["Ga", 0.1705, 0.3407, 0.0002], ["Ga", 0.3443, 0.676, 0.0012], ["Ga", 0.3358, 0.1705, 0.0007], ["Ga", 0.5041, 0.5014, 0.9992], ["Ga", 0.6764, 0.8452, 0.9995], ["Ga", 0.5048, 0.0013, 0.9967], ["Ga", 0.6701, 0.3336, 0.0012], ["Ga", 0.8341, 0.6691, 0.9977], ["Ga", 0.8406, 0.1723, 0.0008], ["N", 0.1745, 0.6749, 0.0118], ["N", 0.3381, 0.0037, 0.0119], ["N", 0.1718, 0.1751, 0.0139], ["N", 0.3396, 0.5055, 0.0133], ["N", 0.5082, 0.84, 0.0135], ["N", 0.5036, 0.3356, 0.0126], ["N", 0.6695, 0.6716, 0.0113], ["N", 0.8375, 0.0061, 0.015], ["N", 0.67, 0.1669, 0.0124], ["N", 0.8354, 0.5043, 0.0132], ["N", 0.9996, 0.83, 0.0135], ["N", 0.0056, 0.3412, 0.0135], ["Ga", 0.1681, 0.6683, 0.0522], ["Ga", 0.3346, 0.0, 0.0518], ["Ga", 0.1682, 0.1689, 0.0532], ["Ga", 0.3345, 0.5009, 0.0526], ["Ga", 0.5017, 0.835, 0.0525], ["Ga", 0.5005, 0.3339, 0.0526], ["Ga", 0.6674, 0.6677, 0.0517], ["Ga", 0.8326, 0.0003, 0.0536], ["Ga", 0.6664, 0.1655, 0.0521], ["Ga", 0.8335, 0.5011, 0.0525], ["Ga", 0.9996, 0.831, 0.0528], ["Ga", 0.0008, 0.3342, 0.0529], ["N", 0.0, 0.5, 0.0656], ["N", 0.1667, 0.8333, 0.0656], ["N", 0.0, 0.0, 0.0656], ["N", 0.1667, 0.3333, 0.0656], ["N", 0.3333, 0.6667, 0.0656], ["N", 0.3333, 0.1667, 0.0656], ["N", 0.5, 0.5, 0.0656], ["N", 0.6667, 0.8333, 0.0656], ["N", 0.5, 0.0, 0.0656], ["N", 0.6667, 0.3333, 0.0656], ["N", 0.8333, 0.6667, 0.0656], ["N", 0.8333, 0.1667, 0.0656], ["Ga", 0.0, 0.5, 0.1053], ["Ga", 0.1667, 0.8333, 0.1053], ["Ga", 0.0, 0.0, 0.1053], ["Ga", 0.1667, 0.3333, 0.1053], ["Ga", 0.3333, 0.6667, 0.1053], ["Ga", 0.3333, 0.1667, 0.1053], ["Ga", 0.5, 0.5, 0.1053], ["Ga", 0.6667, 0.8333, 0.1053], ["Ga", 0.5, 0.0, 0.1053], ["Ga", 0.6667, 0.3333, 0.1053], ["Ga", 0.8333, 0.6667, 0.1053], ["Ga", 0.8333, 0.1667, 0.1053], ["N", 0.1667, 0.6667, 0.1183], ["N", 0.3333, 1.0, 0.1183], ["N", 0.1667, 0.1667, 0.1183], ["N", 0.3333, 0.5, 0.1183], ["N", 0.5, 0.8333, 0.1183], ["N", 0.5, 0.3333, 0.1183], ["N", 0.6667, 0.6667, 0.1183], ["N", 0.8333, 1.0, 0.1183], ["N", 0.6667, 0.1667, 0.1183], ["N", 0.8333, 0.5, 0.1183], ["N", 0.0, 0.8333, 0.1183], ["N", 1.0, 0.3333, 0.1183], ["Ga", 0.1667, 0.6667, 0.158], ["Ga", 0.3333, 1.0, 0.158], ["Ga", 0.1667, 0.1667, 0.158], ["Ga", 0.3333, 0.5, 0.158], ["Ga", 0.5, 0.8333, 0.158], ["Ga", 0.5, 0.3333, 0.158], ["Ga", 0.6667, 0.6667, 0.158], ["Ga", 0.8333, 1.0, 0.158], ["Ga", 0.6667, 0.1667, 0.158], ["Ga", 0.8333, 0.5, 0.158], ["Ga", 0.0, 0.8333, 0.158], ["Ga", 1.0, 0.3333, 0.158], ["N", 0.0, 0.5, 0.171], ["N", 0.1667, 0.8333, 0.171], ["N", 0.0, 0.0, 0.171], ["N", 0.1667, 0.3333, 0.171], ["N", 0.3333, 0.6667, 0.171], ["N", 0.3333, 0.1667, 0.171], ["N", 0.5, 0.5, 0.171], ["N", 0.6667, 0.8333, 0.171], ["N", 0.5, 0.0, 0.171], ["N", 0.6667, 0.3333, 0.171], ["N", 0.8333, 0.6667, 0.171], ["N", 0.8333, 0.1667, 0.171], ["Ga", 0.0, 0.5, 0.2107], ["Ga", 0.1667, 0.8333, 0.2107], ["Ga", 0.0, 0.0, 0.2107], ["Ga", 0.1667, 0.3333, 0.2107], ["Ga", 0.3333, 0.6667, 0.2107], ["Ga", 0.3333, 0.1667, 0.2107], ["Ga", 0.5, 0.5, 0.2107], ["Ga", 0.6667, 0.8333, 0.2107], ["Ga", 0.5, 0.0, 0.2107], ["Ga", 0.6667, 0.3333, 0.2107], ["Ga", 0.8333, 0.6667, 0.2107], ["Ga", 0.8333, 0.1667, 0.2107], ["N", 0.1667, 0.6667, 0.2237], ["N", 0.3333, 1.0, 0.2237], ["N", 0.1667, 0.1667, 0.2237], ["N", 0.3333, 0.5, 0.2237], ["N", 0.5, 0.8333, 0.2237], ["N", 0.5, 0.3333, 0.2237], ["N", 0.6667, 0.6667, 0.2237], ["N", 0.8333, 1.0, 0.2237], ["N", 0.6667, 0.1667, 0.2237], ["N", 0.8333, 0.5, 0.2237], ["N", 0.0, 0.8333, 0.2237], ["N", 1.0, 0.3333, 0.2237], ["H", 0.3333, 1.0, 0.2443], ["H", 0.1667, 0.1667, 0.2443], ["H", 0.3333, 0.5, 0.2443], ["H", 0.5, 0.8333, 0.2443], ["H", 0.6667, 0.6667, 0.2443], ["H", 0.6667, 0.1667, 0.2443], ["H", 0.8333, 0.5, 0.2443], ["H", 0.0, 0.8333, 0.2443], ["H", 1.0, 0.3333, 0.2443], ["O", 0.0635, 0.0774, 0.7664], ["O", 0.1495, 0.8711, 0.9621], ["Nb", 0.8978, 0.0545, 0.9421], ["Nb", 0.1643, 0.0253, 0.9436], ["Nb", 0.6905, 0.6735, 0.63], ["Al", 0.5425, 0.8548, 0.9449], ["O", 0.7056, 0.8951, 0.9628], ["Nb", 0.553, 0.794, 0.8317], ["O", 0.5726, 0.7005, 0.9276], ["O", 0.4936, 0.8763, 0.7462], ["O", 0.5005, 0.7935, 0.6984], ["Nb", 0.3424, 0.0284, 0.6282], ["O", 0.4705, 0.8992, 0.8155], ["O", 0.9855, 0.5996, 0.8646], ["O", 0.7513, 0.9071, 0.7556], ["O", 0.9531, 0.0888, 0.6593], ["O", 0.4945, 0.4332, 0.8119], ["O", 0.2512, 0.4533, 0.7849], ["O", 0.2015, 0.8604, 0.6064], ["O", 0.8953, 0.8711, 0.9257], ["Nb", 0.4482, 0.0199, 0.7386], ["O", 0.4827, 0.478, 0.9614], ["O", 0.7401, 0.8434, 0.8324], ["O", 0.3693, 0.3023, 0.7664], ["O", 0.7475, 0.7463, 0.8821], ["O", 0.2959, 0.6621, 0.6044], ["O", 0.2712, 0.6298, 0.6575], ["O", 0.3058, 0.5369, 0.9095], ["O", 0.5136, 0.0314, 0.6056], ["O", 0.9885, 0.0085, 0.6049], ["Al", 0.655, 0.1393, 0.6302], ["O", 0.4549, 0.8447, 0.9118], ["O", 0.2523, 0.7591, 0.881], ["Al", 0.3636, 0.6893, 0.8904], ["O", 0.8067, 0.6352, 0.9597], ["O", 0.2757, 0.0088, 0.9135], ["Al", 0.9188, 0.0284, 0.7472], ["O", 0.5359, 0.1771, 0.8231], ["O", 0.0066, 0.6168, 0.6517], ["O", 0.3974, 0.0026, 0.7003], ["O", 0.8056, 0.3067, 0.6437], ["O", 0.8281, 0.6404, 0.607], ["O", 0.1982, 0.3933, 0.9634], ["Nb", 0.967, 0.139, 0.623], ["O", 0.3032, 0.1629, 0.9631], ["Nb", 0.8494, 0.4839, 0.6327], ["O", 0.445, 0.6839, 0.8601], ["O", 0.3777, 0.0194, 0.7772], ["O", 0.7667, 0.4546, 0.8064], ["O", 0.0467, 0.9179, 0.696], ["O", 0.8949, 0.1847, 0.9648], ["O", 0.2504, 0.0839, 0.8093], ["O", 0.679, 0.4839, 0.6451], ["O", 0.8219, 0.7994, 0.6546], ["O", 0.2597, 0.0338, 0.7373], ["Nb", 0.8332, 0.448, 0.8806], ["O", 0.9943, 0.5284, 0.964], ["O", 0.6814, 0.3369, 0.6033], ["Nb", 0.8321, 0.4802, 0.9455], ["O", 0.0134, 0.8687, 0.8583], ["O", 0.7581, 0.04, 0.916], ["Nb", 0.7406, 0.7068, 0.9184], ["O", 0.3419, 0.8666, 0.6469], ["Nb", 0.1307, 0.7937, 0.8557], ["Nb", 0.2548, 0.0538, 0.6957], ["O", 0.2308, 0.0337, 0.6549], ["Al", 0.5415, 0.3391, 0.6222], ["Nb", 0.4032, 0.9774, 0.8944], ["O", 0.6916, 0.7941, 0.6038], ["O", 0.7362, 0.8062, 0.7062], ["Nb", 0.3786, 0.0027, 0.8164], ["O", 0.6081, 0.964, 0.8606], ["O", 0.0751, 0.1302, 0.9257], ["Nb", 0.5955, 0.7909, 0.7332], ["O", 0.8735, 0.3949, 0.9147], ["O", 0.3927, 0.6909, 0.9632], ["O", 0.3684, 0.1899, 0.6052], ["O", 0.8246, 0.2863, 0.8653], ["O", 0.5038, 0.9741, 0.9608], ["O", 0.5183, 0.1842, 0.6429], ["O", 0.1167, 0.2969, 0.6081], ["Nb", 0.1886, 0.6798, 0.6315], ["O", 0.3147, 0.229, 0.6963], ["Nb", 0.4218, 0.4983, 0.7818], ["Nb", 0.2495, 0.118, 0.7723], ["O", 0.6892, 0.3361, 0.9636], ["Nb", 0.3559, 0.5219, 0.9453], ["Nb", 0.896, 0.9346, 0.6863], ["O", 0.8061, 0.1354, 0.6067], ["Nb", 0.6175, 0.3777, 0.8254], ["O", 0.6175, 0.9832, 0.6511], ["O", 0.7779, 0.5509, 0.9107], ["O", 0.1848, 0.8071, 0.8211], ["O", 0.9327, 0.0719, 0.7138], ["O", 0.5074, 0.6136, 0.7477], ["O", 0.6002, 0.1755, 0.7392], ["Al", 0.8589, 0.8816, 0.8595], ["O", 0.8844, 0.0491, 0.8683], ["O", 0.5039, 0.6747, 0.8021], ["O", 0.5404, 0.6875, 0.6486], ["O", 0.5743, 0.1276, 0.8947], ["Nb", 0.7543, 0.0972, 0.8795], ["O", 0.0097, 0.5288, 0.6059], ["O", 0.6717, 0.4271, 0.8628], ["Nb", 0.478, 0.8045, 0.662], ["O", 0.3277, 0.9854, 0.8583], ["O", 0.0029, 0.0005, 0.9684], ["O", 0.5269, 0.484, 0.6074]]}, "structure_after_r2scan": {"lattice_angstrom": [[9.567, 5.524, 0.0], [-9.567, 5.524, 0.0], [0.0, 0.0, 49.311]], "sites_fractional": [["Ga", 0.0006, 0.5012, 0.5685], ["Ga", 0.1686, 0.8337, 0.569], ["Ga", 0.9983, 0.9963, 0.5676], ["Ga", 0.1621, 0.3293, 0.5709], ["Ga", 0.33, 0.6646, 0.5686], ["Ga", 0.3364, 0.1684, 0.5678], ["Ga", 0.501, 0.4962, 0.5703], ["Ga", 0.667, 0.8266, 0.5683], ["Ga", 0.5008, 0.0001, 0.5694], ["Ga", 0.6686, 0.3334, 0.5662], ["Ga", 0.8314, 0.661, 0.5699], ["Ga", 0.8266, 0.1617, 0.568], ["N", 0.1656, 0.6673, 0.5551], ["N", 0.334, 0.9998, 0.5557], ["N", 0.1665, 0.1659, 0.5565], ["N", 0.331, 0.4954, 0.5578], ["N", 0.5004, 0.8313, 0.5569], ["N", 0.5005, 0.333, 0.5548], ["N", 0.6658, 0.6602, 0.5553], ["N", 0.8312, 0.9971, 0.5556], ["N", 0.6654, 0.1641, 0.5549], ["N", 0.8358, 0.5002, 0.5549], ["N", 0.9989, 0.8299, 0.5568], ["N", 0.9971, 0.3306, 0.5568], ["Ga", 0.1664, 0.667, 0.5161], ["Ga", 0.3336, 1.0, 0.5164], ["Ga", 0.167, 0.1672, 0.5166], ["Ga", 0.3332, 0.499, 0.5173], ["Ga", 0.5002, 0.8333, 0.5168], ["Ga", 0.5, 0.3339, 0.5159], ["Ga", 0.6666, 0.6651, 0.5164], ["Ga", 0.8327, 0.9995, 0.5161], ["Ga", 0.6664, 0.1661, 0.5158], ["Ga", 0.8342, 0.5009, 0.516], ["Ga", 0.9996, 0.8321, 0.5167], ["Ga", 0.9998, 0.3333, 0.5168], ["N", 0.0, 0.5, 0.5033], ["N", 0.1667, 0.8333, 0.5033], ["N", 0.0, 0.0, 0.5033], ["N", 0.1667, 0.3333, 0.5033], ["N", 0.3333, 0.6667, 0.5033], ["N", 0.3333, 0.1667, 0.5033], ["N", 0.5, 0.5, 0.5033], ["N", 0.6667, 0.8333, 0.5033], ["N", 0.5, 0.0, 0.5033], ["N", 0.6667, 0.3333, 0.5033], ["N", 0.8333, 0.6667, 0.5033], ["N", 0.8333, 0.1667, 0.5033], ["Ga", 0.0, 0.5, 0.4637], ["Ga", 0.1667, 0.8333, 0.4637], ["Ga", 0.0, 0.0, 0.4637], ["Ga", 0.1667, 0.3333, 0.4637], ["Ga", 0.3333, 0.6667, 0.4637], ["Ga", 0.3333, 0.1667, 0.4637], ["Ga", 0.5, 0.5, 0.4637], ["Ga", 0.6667, 0.8333, 0.4637], ["Ga", 0.5, 0.0, 0.4637], ["Ga", 0.6667, 0.3333, 0.4637], ["Ga", 0.8333, 0.6667, 0.4637], ["Ga", 0.8333, 0.1667, 0.4637], ["N", 0.1667, 0.6667, 0.4507], ["N", 0.3333, 1.0, 0.4507], ["N", 0.1667, 0.1667, 0.4507], ["N", 0.3333, 0.5, 0.4507], ["N", 0.5, 0.8333, 0.4507], ["N", 0.5, 0.3333, 0.4507], ["N", 0.6667, 0.6667, 0.4507], ["N", 0.8333, 1.0, 0.4507], ["N", 0.6667, 0.1667, 0.4507], ["N", 0.8333, 0.5, 0.4507], ["N", 0.0, 0.8333, 0.4507], ["N", 1.0, 0.3333, 0.4507], ["Ga", 0.1667, 0.6667, 0.411], ["Ga", 0.3333, 1.0, 0.411], ["Ga", 0.1667, 0.1667, 0.411], ["Ga", 0.3333, 0.5, 0.411], ["Ga", 0.5, 0.8333, 0.411], ["Ga", 0.5, 0.3333, 0.411], ["Ga", 0.6667, 0.6667, 0.411], ["Ga", 0.8333, 1.0, 0.411], ["Ga", 0.6667, 0.1667, 0.411], ["Ga", 0.8333, 0.5, 0.411], ["Ga", 0.0, 0.8333, 0.411], ["Ga", 1.0, 0.3333, 0.411], ["N", 0.0, 0.5, 0.398], ["N", 0.1667, 0.8333, 0.398], ["N", 0.0, 0.0, 0.398], ["N", 0.1667, 0.3333, 0.398], ["N", 0.3333, 0.6667, 0.398], ["N", 0.3333, 0.1667, 0.398], ["N", 0.5, 0.5, 0.398], ["N", 0.6667, 0.8333, 0.398], ["N", 0.5, 0.0, 0.398], ["N", 0.6667, 0.3333, 0.398], ["N", 0.8333, 0.6667, 0.398], ["N", 0.8333, 0.1667, 0.398], ["Ga", 0.0, 0.5, 0.3583], ["Ga", 0.1667, 0.8333, 0.3583], ["Ga", 0.0, 0.0, 0.3583], ["Ga", 0.1667, 0.3333, 0.3583], ["Ga", 0.3333, 0.6667, 0.3583], ["Ga", 0.3333, 0.1667, 0.3583], ["Ga", 0.5, 0.5, 0.3583], ["Ga", 0.6667, 0.8333, 0.3583], ["Ga", 0.5, 0.0, 0.3583], ["Ga", 0.6667, 0.3333, 0.3583], ["Ga", 0.8333, 0.6667, 0.3583], ["Ga", 0.8333, 0.1667, 0.3583], ["N", 0.1667, 0.6667, 0.3453], ["N", 0.3333, 1.0, 0.3453], ["N", 0.1667, 0.1667, 0.3453], ["N", 0.3333, 0.5, 0.3453], ["N", 0.5, 0.8333, 0.3453], ["N", 0.5, 0.3333, 0.3453], ["N", 0.6667, 0.6667, 0.3453], ["N", 0.8333, 1.0, 0.3453], ["N", 0.6667, 0.1667, 0.3453], ["N", 0.8333, 0.5, 0.3453], ["N", 0.0, 0.8333, 0.3453], ["N", 1.0, 0.3333, 0.3453], ["H", 0.3333, 1.0, 0.3246], ["H", 0.1667, 0.1667, 0.3246], ["H", 0.3333, 0.5, 0.3246], ["H", 0.5, 0.8333, 0.3246], ["H", 0.6667, 0.6667, 0.3246], ["H", 0.6667, 0.1667, 0.3246], ["H", 0.8333, 0.5, 0.3246], ["H", 0.0, 0.8333, 0.3246], ["H", 1.0, 0.3333, 0.3246], ["Ga", 0.0012, 0.5042, 0.0008], ["Ga", 0.1653, 0.8377, 0.999], ["Ga", 0.998, 0.9994, 0.0049], ["Ga", 0.1676, 0.3386, 0.0004], ["Ga", 0.3393, 0.6732, 0.0014], ["Ga", 0.3319, 0.1681, 0.0005], ["Ga", 0.5004, 0.5003, 0.9988], ["Ga", 0.6708, 0.8411, 0.9999], ["Ga", 0.5018, 0.998, 0.9966], ["Ga", 0.666, 0.3308, 0.0016], ["Ga", 0.8301, 0.6663, 0.9979], ["Ga", 0.8372, 0.17, 0.0009], ["N", 0.1697, 0.6725, 0.012], ["N", 0.3357, 0.0023, 0.0118], ["N", 0.1674, 0.1715, 0.0137], ["N", 0.3364, 0.5035, 0.0135], ["N", 0.504, 0.8372, 0.0137], ["N", 0.4995, 0.3339, 0.0125], ["N", 0.6664, 0.6691, 0.0116], ["N", 0.8337, 0.0039, 0.015], ["N", 0.667, 0.1646, 0.0125], ["N", 0.8321, 0.5021, 0.0133], ["N", 0.9961, 0.8283, 0.0136], ["N", 0.0022, 0.3391, 0.0134], ["Ga", 0.1673, 0.6679, 0.0522], ["Ga", 0.3344, 0.0, 0.0518], ["Ga", 0.1676, 0.1684, 0.0531], ["Ga", 0.3343, 0.5007, 0.0526], ["Ga", 0.5011, 0.8346, 0.0526], ["Ga", 0.4998, 0.3338, 0.0525], ["Ga", 0.6669, 0.6672, 0.0517], ["Ga", 0.8322, 0.0002, 0.0536], ["Ga", 0.666, 0.1652, 0.0522], ["Ga", 0.8332, 0.501, 0.0526], ["Ga", 0.999, 0.8308, 0.0528], ["Ga", 0.0004, 0.334, 0.0528], ["N", 0.0, 0.5, 0.0656], ["N", 0.1667, 0.8333, 0.0656], ["N", 0.0, 0.0, 0.0656], ["N", 0.1667, 0.3333, 0.0656], ["N", 0.3333, 0.6667, 0.0656], ["N", 0.3333, 0.1667, 0.0656], ["N", 0.5, 0.5, 0.0656], ["N", 0.6667, 0.8333, 0.0656], ["N", 0.5, 0.0, 0.0656], ["N", 0.6667, 0.3333, 0.0656], ["N", 0.8333, 0.6667, 0.0656], ["N", 0.8333, 0.1667, 0.0656], ["Ga", 0.0, 0.5, 0.1053], ["Ga", 0.1667, 0.8333, 0.1053], ["Ga", 0.0, 0.0, 0.1053], ["Ga", 0.1667, 0.3333, 0.1053], ["Ga", 0.3333, 0.6667, 0.1053], ["Ga", 0.3333, 0.1667, 0.1053], ["Ga", 0.5, 0.5, 0.1053], ["Ga", 0.6667, 0.8333, 0.1053], ["Ga", 0.5, 0.0, 0.1053], ["Ga", 0.6667, 0.3333, 0.1053], ["Ga", 0.8333, 0.6667, 0.1053], ["Ga", 0.8333, 0.1667, 0.1053], ["N", 0.1667, 0.6667, 0.1183], ["N", 0.3333, 1.0, 0.1183], ["N", 0.1667, 0.1667, 0.1183], ["N", 0.3333, 0.5, 0.1183], ["N", 0.5, 0.8333, 0.1183], ["N", 0.5, 0.3333, 0.1183], ["N", 0.6667, 0.6667, 0.1183], ["N", 0.8333, 1.0, 0.1183], ["N", 0.6667, 0.1667, 0.1183], ["N", 0.8333, 0.5, 0.1183], ["N", 0.0, 0.8333, 0.1183], ["N", 1.0, 0.3333, 0.1183], ["Ga", 0.1667, 0.6667, 0.158], ["Ga", 0.3333, 1.0, 0.158], ["Ga", 0.1667, 0.1667, 0.158], ["Ga", 0.3333, 0.5, 0.158], ["Ga", 0.5, 0.8333, 0.158], ["Ga", 0.5, 0.3333, 0.158], ["Ga", 0.6667, 0.6667, 0.158], ["Ga", 0.8333, 1.0, 0.158], ["Ga", 0.6667, 0.1667, 0.158], ["Ga", 0.8333, 0.5, 0.158], ["Ga", 0.0, 0.8333, 0.158], ["Ga", 1.0, 0.3333, 0.158], ["N", 0.0, 0.5, 0.171], ["N", 0.1667, 0.8333, 0.171], ["N", 0.0, 0.0, 0.171], ["N", 0.1667, 0.3333, 0.171], ["N", 0.3333, 0.6667, 0.171], ["N", 0.3333, 0.1667, 0.171], ["N", 0.5, 0.5, 0.171], ["N", 0.6667, 0.8333, 0.171], ["N", 0.5, 0.0, 0.171], ["N", 0.6667, 0.3333, 0.171], ["N", 0.8333, 0.6667, 0.171], ["N", 0.8333, 0.1667, 0.171], ["Ga", 0.0, 0.5, 0.2107], ["Ga", 0.1667, 0.8333, 0.2107], ["Ga", 0.0, 0.0, 0.2107], ["Ga", 0.1667, 0.3333, 0.2107], ["Ga", 0.3333, 0.6667, 0.2107], ["Ga", 0.3333, 0.1667, 0.2107], ["Ga", 0.5, 0.5, 0.2107], ["Ga", 0.6667, 0.8333, 0.2107], ["Ga", 0.5, 0.0, 0.2107], ["Ga", 0.6667, 0.3333, 0.2107], ["Ga", 0.8333, 0.6667, 0.2107], ["Ga", 0.8333, 0.1667, 0.2107], ["N", 0.1667, 0.6667, 0.2237], ["N", 0.3333, 1.0, 0.2237], ["N", 0.1667, 0.1667, 0.2237], ["N", 0.3333, 0.5, 0.2237], ["N", 0.5, 0.8333, 0.2237], ["N", 0.5, 0.3333, 0.2237], ["N", 0.6667, 0.6667, 0.2237], ["N", 0.8333, 1.0, 0.2237], ["N", 0.6667, 0.1667, 0.2237], ["N", 0.8333, 0.5, 0.2237], ["N", 0.0, 0.8333, 0.2237], ["N", 1.0, 0.3333, 0.2237], ["H", 0.3333, 1.0, 0.2443], ["H", 0.1667, 0.1667, 0.2443], ["H", 0.3333, 0.5, 0.2443], ["H", 0.5, 0.8333, 0.2443], ["H", 0.6667, 0.6667, 0.2443], ["H", 0.6667, 0.1667, 0.2443], ["H", 0.8333, 0.5, 0.2443], ["H", 0.0, 0.8333, 0.2443], ["H", 1.0, 0.3333, 0.2443], ["O", 0.0334, 0.0657, 0.7655], ["O", 0.142, 0.8688, 0.9628], ["Nb", 0.8791, 0.0397, 0.9422], ["Nb", 0.1518, 0.0199, 0.9442], ["Nb", 0.679, 0.6669, 0.63], ["Al", 0.5505, 0.8691, 0.9414], ["O", 0.6982, 0.8843, 0.9634], ["Nb", 0.5182, 0.7794, 0.8323], ["O", 0.5527, 0.7001, 0.9275], ["O", 0.4657, 0.8623, 0.7453], ["O", 0.4776, 0.7809, 0.6979], ["Nb", 0.339, 0.0245, 0.6292], ["O", 0.438, 0.8857, 0.8164], ["O", 0.9506, 0.5827, 0.8643], ["O", 0.7215, 0.8978, 0.7562], ["O", 0.9435, 0.0864, 0.6593], ["O", 0.446, 0.4151, 0.8147], ["O", 0.2197, 0.444, 0.7835], ["O", 0.1958, 0.8563, 0.6066], ["O", 0.8703, 0.8566, 0.925], ["Nb", 0.4211, 0.0077, 0.7391], ["O", 0.48, 0.485, 0.9612], ["O", 0.7066, 0.8332, 0.8341], ["O", 0.3388, 0.2866, 0.7678], ["O", 0.7167, 0.7224, 0.8828], ["O", 0.2935, 0.662, 0.6046], ["O", 0.2579, 0.6259, 0.6572], ["O", 0.2835, 0.5276, 0.9105], ["O", 0.5102, 0.0267, 0.606], ["O", 0.9827, 0.0027, 0.6052], ["Al", 0.65, 0.1302, 0.6309], ["O", 0.4252, 0.8336, 0.9118], ["O", 0.2186, 0.7435, 0.8816], ["Al", 0.3316, 0.6763, 0.8911], ["O", 0.7987, 0.6293, 0.96], ["O", 0.2476, 0.9933, 0.913], ["Al", 0.8874, 0.0193, 0.7469], ["O", 0.4946, 0.1624, 0.8236], ["O", 0.997, 0.6128, 0.6511], ["O", 0.3811, 0.006, 0.7006], ["O", 0.797, 0.3012, 0.6435], ["O", 0.8208, 0.637, 0.6072], ["O", 0.191, 0.3849, 0.9638], ["Nb", 0.9638, 0.1356, 0.623], ["O", 0.2923, 0.1591, 0.9631], ["Nb", 0.8402, 0.4783, 0.6323], ["O", 0.4121, 0.6702, 0.8607], ["O", 0.3433, 0.002, 0.7774], ["O", 0.7188, 0.4448, 0.8078], ["O", 0.0253, 0.9161, 0.6963], ["O", 0.8823, 0.1736, 0.9645], ["O", 0.21, 0.0613, 0.809], ["O", 0.6701, 0.478, 0.645], ["O", 0.8061, 0.7919, 0.6551], ["O", 0.2319, 0.0202, 0.7371], ["Nb", 0.8001, 0.4315, 0.8809], ["O", 0.9831, 0.5185, 0.9638], ["O", 0.6766, 0.3374, 0.603], ["Nb", 0.8196, 0.4722, 0.9458], ["O", 0.9799, 0.8531, 0.8586], ["O", 0.7121, 0.0093, 0.9193], ["Nb", 0.7153, 0.6914, 0.9194], ["O", 0.3339, 0.8631, 0.6473], ["Nb", 0.0963, 0.7773, 0.856], ["Nb", 0.2333, 0.0497, 0.6958], ["O", 0.2245, 0.0331, 0.655], ["Al", 0.5347, 0.3343, 0.6217], ["Nb", 0.3738, 0.9624, 0.8937], ["O", 0.6808, 0.7888, 0.6041], ["O", 0.7149, 0.7986, 0.7067], ["Nb", 0.3411, 0.9852, 0.8164], ["O", 0.5701, 0.9494, 0.8623], ["O", 0.055, 0.1148, 0.9253], ["Nb", 0.5703, 0.778, 0.7334], ["O", 0.8531, 0.3845, 0.9145], ["O", 0.3717, 0.6829, 0.9638], ["O", 0.3655, 0.1861, 0.6053], ["O", 0.7878, 0.2643, 0.8669], ["O", 0.5028, 0.9721, 0.9609], ["O", 0.5137, 0.1797, 0.643], ["O", 0.1138, 0.2936, 0.6081], ["Nb", 0.1781, 0.6762, 0.6306], ["O", 0.2864, 0.2232, 0.6978], ["Nb", 0.3887, 0.4833, 0.7821], ["Nb", 0.2164, 0.1013, 0.772], ["O", 0.6778, 0.3294, 0.964], ["Nb", 0.3445, 0.5225, 0.9458], ["Nb", 0.8735, 0.9299, 0.6864], ["O", 0.8023, 0.1309, 0.6068], ["Nb", 0.5712, 0.3614, 0.8272], ["O", 0.6103, 0.9744, 0.6519], ["O", 0.7515, 0.5339, 0.9116], ["O", 0.1497, 0.7889, 0.8214], ["O", 0.9003, 0.0645, 0.7136], ["O", 0.4842, 0.6022, 0.7489], ["O", 0.5721, 0.1631, 0.7424], ["Al", 0.8237, 0.8631, 0.8611], ["O", 0.8446, 0.0268, 0.8722], ["O", 0.4701, 0.6578, 0.8034], ["O", 0.5252, 0.6734, 0.6485], ["O", 0.5449, 0.1136, 0.8969], ["Nb", 0.7149, 0.0779, 0.8818], ["O", 0.0029, 0.5237, 0.6057], ["O", 0.6332, 0.4051, 0.8645], ["Nb", 0.4655, 0.7938, 0.6615], ["O", 0.2926, 0.9687, 0.8581], ["O", 0.9862, 0.9871, 0.9681], ["O", 0.5191, 0.4792, 0.6072]]}, "definitions": "The barrier for holes is the channel's valence edge less the insulator's, and that for electrons is the insulator's conduction edge less the channel's. By our own rule, the glass's valence edge passes over one filled level for every 20 anions, which in oxides usually puts it 0.2 to 0.7 eV under the highest, and with nitrogen can put it further. Its conduction edge passes over up to as many empty levels that are spread over fewer than ten atoms.", "run_times": ["r²SCAN and HSE06 on the channel's crystal (4 atoms): 11 s on 16 vCPUs (Intel Xeon).", "melt, quench and vibrations of the glass with PET-MAD, 6 runs (99 atoms): 1,536 to 2,650 s each on 4 vCPUs (AMD EPYC).", "r²SCAN relaxation of the glass in the DFT code, 6 runs (99 atoms): 315 to 1,066 s each on 16 vCPUs (AMD EPYC, Intel Xeon).", "levels of the glass in the DFT code, once with HSE06 and twice with dielectric-dependent PBE0, 6 runs (99 atoms): 378 to 609 s each on 16 vCPUs (AMD EPYC, Intel Xeon).", "melt and quench of the insulator on the channel with PET-MAD, 10 runs (276 atoms): 910 to 1,704 s each on 16 vCPUs (AMD EPYC, Intel Xeon).", "r²SCAN relaxation of the stack in the DFT code, 10 runs (366 atoms): 404 to 1,589 s each on 16 vCPUs (AMD EPYC, Intel Xeon)."]}